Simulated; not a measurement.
{"formula": "La8FeNi2", "space_group": "C2/m", "property": "Bader charges", "method": {"name": "r²SCAN, with Bader's analysis of the density", "program": "our DFT code", "known_error": "In our tests on over 100 crystals, our DFT code's and VASP's mean charges of an element differed by 0.01 e in the median, and by about 0.3 e at most, in perchlorates, where our DFT code's match a calculation with all the electrons."}, "notes": ["Sites are numbered by element in the order of the structure's list, and are given only where an element's atoms differ by 0.05 e or more.", "A Bader charge is not an oxidation state: in a salt it's usually smaller, and in an alloy it also counts how the atoms share the space.", "Our own script averages the atoms' charges, and gives any maximum of the density on a bond between two like atoms of a non-metal or metalloid to those atoms.", "The remaining notes are on the crystal's structure and ground state.", "r²SCAN puts the magnetic metals Cr, Fe and Co too low in energy beside many of their compounds, so one that has been made can seem unstable, most of all where that element is among its competing phases.", "r²SCAN can give a metal moments that are too large, or that the real one lacks, and can choose the wrong order."], "caution": "Some of these results are doubtful; see the notes after them.", "values": {"mean_charges_e": null}, "structure": {"cell": {"a": 13.091, "b": 7.335, "c": 7.28, "beta": 89.87}, "sites": [["La", "4i", 0.2019, 0, 0.8868], ["La", "4i", 0.2857, 0, 0.4051], ["La", "8j", 0.0373, 0.2535, 0.2525], ["Fe", "2a", 0, 0, 0], ["Ni", "4i", 0.0989, 0, 0.5568]], "relaxed_in": "r²SCAN", "starting_structure": "a calculated one from the Alexandria database"}, "ground_state": {"method": "r²SCAN", "program": "our DFT code", "energy_above_hull_meV_per_atom": 120, "magnetic_order": "antiferromagnetic"}, "notes_on_the_results": {"notes": ["A run for this analysis departs from the ground state's: a moment differs by 1.20 μB. So one of the two isn't converged, or they are in different states. For that reason its figures, which follow, don't count as the crystal's values.", "Bader charges, in e, as each element's mean: La +0.54, Fe −1.45 and Ni −1.43.", "Where an element's atoms differ, their charges by site are: La1 +0.51, La2 +0.50 and La3 +0.57.", "The atoms' regions have mean volumes, in Å³, of: La 34.7, Fe 23.2 and Ni 24.4.", "The remaining notes are on the crystal's structure and ground state.", "Against the structure on which the magnetic orders were first compared, the lowest one's relaxation strains the crystal by up to 2.6% and shifts atoms by up to 0.08 Å."]}, "run_times": {"this_property": ["Our DFT code, r²SCAN single point with Bader charges (22 atoms, 128 k-points, spin-polarised): 37 min on 32 vCPUs (Intel Xeon)."]}}